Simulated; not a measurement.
{"formula": "Ca3CoScO6", "space_group": "R-3c", "property": "dielectric response", "method": {"name": "r²SCAN+U (U = 2.3 eV on Co) perturbation theory, at 0 K", "program": "dft", "known_error": "In our tests against measurements, in r²SCAN without a U, electronic permittivities under 5, in transition metals' compounds, were typically 10% off (4 crystals), and static ones under 20 were 4% off (85, mostly measured at room temperature)."}, "notes": ["The indices and the reflectance, at normal incidence, hold well below the gap and above the vibrations, and the polarisability is by Clausius and Mossotti's relation. A single permittivity is a mean over directions, and the single index and the reflectance follow from the mean electronic permittivity. The principal indices are listed lowest first, and the birefringence is their spread.", "Tensors have x along a and y in the plane of a and b, and a Born tensor is that of the atom at its site's listed position, with a row for each direction of the field.", "The listed frequencies are harmonic, at Γ and transverse, with each degenerate set given once. Stability away from Γ wasn't calculated.", "The remaining notes are on the crystal's structure and ground state.", "In a compound of low-spin Fe, Co or Ni without moments, the gap in r²SCAN+U can be too wide as well as too narrow."], "structure": {"cell": {"a": 9.146, "c": 10.512}, "sites": [["Ca", "18e", 0.3683, 0, 0.25], ["Co", "6b", 0, 0, 0], ["Sc", "6a", 0, 0, 0.25], ["O", "36f", 0.0233, 0.178, 0.3881]], "relaxed_in": "r²SCAN+U (U = 2.3 eV on Co)", "starting_structure": "a calculated one from the Materials Project"}, "values": {"static_permittivity": 13.7, "electronic_permittivity": 4.33, "ionic_permittivity": 9.37, "refractive_index": 2.08, "principal_refractive_indices": [2.016, 2.016, 2.208], "birefringence": 0.192, "reflectance_below_the_gap": 0.123, "electronic_polarisability_Å3_per_formula_unit": 15.9, "static_permittivity_tensor": [[12.9, 0, 0], [0, 12.9, 0], [0, 0, 15.2]], "electronic_permittivity_tensor": [[4.06, 0, 0], [0, 4.06, 0], [0, 0, 4.88]], "born_charges_e": [{"site": "Ca", "mean": 2.56, "tensor": [[2.6, 0, 0], [0, 2.77, 0.33], [0, 0.18, 2.3]]}, {"site": "Co", "mean": 1.66, "tensor": [[1.43, -0.04, 0], [0.04, 1.43, 0], [0, 0, 2.12]]}, {"site": "Sc", "mean": 3.42, "tensor": [[2.3, 0, 0], [0, 2.3, 0], [0, 0, 5.64]]}, {"site": "O", "mean": -2.12, "tensor": [[-1.67, 0.39, -0.08], [0.32, -2.26, 0.18], [-0.15, 0.25, -2.44]]}], "infrared_active_frequencies_cm-1": [185, 194, 196, 202, 233, 259, 262, 307, 372, 390, 399, 416, 457, 474, 522, 534, 580], "permittivity_that_each_adds": [0.02, 0.02, 0.22, 0.78, 3.46, 1.16, 0.0, 0.01, 2.04, 0.01, 0.0, 0.01, 0.56, 0.19, 0.05, 0.48, 0.35], "other_optical_frequencies_cm-1": [164, 179, 185, 192, 205, 229, 234, 241, 248, 287, 303, 318, 324, 332, 393, 422, 446, 489, 535, 541, 545, 573, 597, 614, 646], "highest_polar_longitudinal_frequency_cm-1": 674}, "ground_state": {"method": "r²SCAN+U", "program": "dft", "energy_above_hull_meV_per_atom": 0, "magnetic_order": "none"}, "notes_on_the_results": {"notes": ["Of the 9.37 that the ions add to the mean permittivity, 3.46 comes from the vibration at 233 cm⁻¹ (kinetic energy 47% Ca, 26% Co and 24% O), 2.04 from that at 372 cm⁻¹ (59% Sc and 35% O) and 1.16 from that at 259 cm⁻¹ (77% Ca, 11% Sc and 11% O). The lowest vibration that adds 0.1 or more is at 196 cm⁻¹ (46% Co, 40% O and 13% Ca), and adds 0.22. The polar vibrations' mean frequency, weighted by what each adds and taken over inverse squares, is 270 cm⁻¹.", "The lowest optical vibration's kinetic energy is 48% Ca, 33% Sc and 19% O, and the highest one's 100% O.", "The structure's symmetry forbids piezoelectricity."]}, "run_times": {"this_property": ["r²SCAN+U DFPT Γ-point phonons, permittivity and Born charges with their ground state (22 atoms, 54 k-points): 4.4 min on 16 vCPUs (AMD EPYC)."]}}